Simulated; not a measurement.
{"material": "amorphous In₆₂Ga₂₂Zn₁₆ oxide", "family": "amorphous oxide semiconductors", "design": {"base": "In", "second": "Ga", "second_percent": 22, "third": "Zn", "third_percent": 16, "fourth": null, "fourth_percent": 0}, "nominal_atomic_percent": {"Ga": 9.09, "In": 25.62, "O": 58.68, "Zn": 6.61}, "method": "One cell of this glass, which learned potentials quenched from the melt and DFT then relaxed. One cell's values scatter about the glass's. Springs kept the hot anions from pairing. So fast a quench leaves more disorder than a real glass has, and the composition may really crystallise or unmix. VASP then calculated the cells in r²SCAN+rVV10 at one k-point, without spin. A cell counts as relaxed if no force is over 0.15 eV/Å. A learned potential proposes how the ions follow a strain or a field, and directions in which it slides are pinned. That can leave one cell's modulus a fifth too high. The moduli are Voigt's averages, an upper bound. Neighbours are counted within 1.32 times the cation's usual distance to its three nearest anions, and their means are over the cations. The mean bond length averages each kind of bond's median. The formation energy is from the elements' crystals and molecules, whose runs had their own cutoff and k-meshes, with no correction. The electrons' responses are plain r²SCAN's. The spectrum is of independent electrons on a finer mesh, with the empty bands raised by HSE06's shift. Tauc's line is fitted where α is 30,000 to 200,000 per cm, and no gap is given where it ends well below the cells' lowest transitions. The index is at 633 nm, from ε∞ in a finite field, with that spectrum's dispersion.", "check_against_measurements": {"summary": "Against measurements on dense films and bulk glasses of oxides and oxynitrides, this method's mean error, and its root-mean-square error in a change, were: density 1% low and 5% (45 cases); Young's modulus 18% low and 21% (29 cases); index 1% high and 3% (34 cases); dielectric constant κ 3% low and 37% (76 cases); Tauc gap 13% low and 23% (31 cases, and 1 with no value). Over amorphous materials of all sorts, they were 1% high and 2% for 50 bond lengths, and 1% high and 13% for 53 coordination numbers. No formation energy or thermal conductivity was compared.", "properties": {"density": {"bar": "met", "least_change_taken_as_resolved": "12%"}, "Young's modulus": {"bar": "missed, with an error in a change of 21% (23% among films), against a bar of 11% and 64% for predicting no change", "least_change_taken_as_resolved": "26%"}, "refractive index": {"bar": "missed, with an error in a change of 4.1% among films, against a bar of 3.5% and 19% for predicting no change", "least_change_taken_as_resolved": "7%"}, "dielectric constant κ": {"bar": "missed, with an error in a change of 37% (45% among films), against a bar of 15% and 90% for predicting no change", "least_change_taken_as_resolved": "57%"}, "mean bond length": {"bar": "missed, with an error in a change of 2.7% among films, against a bar of 2% and 22% for predicting no change", "least_change_taken_as_resolved": "4%"}, "mean coordination number": {"bar": "missed, with an error in a change of 13% (15% among films), against a bar of 10% and 69% for predicting no change", "least_change_taken_as_resolved": "17%"}}}, "atoms_in_the_cell": {"Ga": 9, "In": 27, "O": 61, "Zn": 7}, "density_g_per_cm3": 6.583, "youngs_modulus_gpa": 103.58, "mean_coordination": 5.302, "mean_bond_length_angstrom": 2.088, "formation_energy_ev_per_atom": -1.793, "bulk_modulus_gpa": 114.143, "shear_modulus_gpa": 38.398, "failures": [], "structure_from_the_learned_potential": {"cubic_cell_side_angstrom": 10.956, "positions_angstrom": {"Ga": [[9.552, 2.649, 8.058], [8.017, 6.282, 10.706], [2.146, 7.76, 8.012], [1.267, 2.507, 9.446], [6.513, 2.547, 7.342], [6.733, 7.512, 2.608], [3.263, 1.456, 7.295], [9.928, 1.907, 2.395], [4.7, 9.704, 7.964]], "In": [[6.884, 9.357, 10.641], [7.064, 8.519, 5.596], [5.622, 0.404, 5.091], [3.599, 10.807, 2.065], [3.72, 7.868, 0.562], [4.592, 3.933, 9.474], [9.255, 9.346, 3.043], [3.708, 8.492, 4.478], [5.43, 5.593, 5.589], [2.45, 4.654, 6.83], [9.561, 6.154, 2.985], [9.49, 8.428, 8.257], [10.418, 4.103, 0.276], [1.688, 5.63, 2.823], [1.985, 2.446, 1.631], [7.641, 2.671, 0.124], [3.701, 3.211, 4.309], [9.058, 0.273, 5.659], [0.305, 7.856, 5.339], [10.78, 3.681, 4.809], [8.531, 5.465, 6.359], [0.144, 7.631, 10.952], [6.851, 0.15, 2.358], [1.21, 0.54, 4.465], [4.929, 4.907, 1.599], [7.27, 3.376, 3.91], [10.238, 0.072, 0.187]], "O": [[3.985, 8.078, 8.417], [9.799, 7.101, 6.617], [3.498, 0.04, 8.554], [6.719, 0.752, 0.333], [7.168, 1.09, 6.424], [7.855, 2.327, 8.734], [4.62, 5.153, 7.745], [6.153, 10.344, 8.881], [10.774, 7.892, 3.289], [5.187, 2.173, 8.587], [7.619, 10.285, 4.382], [1.666, 5.95, 8.154], [5.536, 7.45, 4.388], [0.176, 3.525, 2.47], [2.866, 1.519, 3.369], [5.763, 3.597, 0.234], [2.256, 7.934, 6.056], [8.81, 4.766, 4.343], [2.331, 9.598, 0.843], [3.934, 5.539, 10.67], [1.755, 3.212, 5.464], [3.08, 4.155, 2.389], [0.64, 8.922, 8.268], [0.087, 5.922, 1.279], [9.726, 2.086, 0.252], [6.732, 7.304, 9.867], [7.374, 9.08, 1.75], [6.806, 3.947, 6.124], [8.851, 10.014, 9.772], [4.45, 1.988, 5.967], [1.619, 3.692, 10.864], [10.211, 1.676, 4.374], [9.664, 3.771, 6.628], [4.852, 9.632, 0.284], [3.473, 5.211, 5.131], [0.909, 0.705, 9.674], [5.073, 9.592, 6.142], [9.913, 0.886, 7.517], [3.455, 1.27, 0.434], [8.338, 2.968, 2.204], [10.767, 3.506, 9.082], [8.512, 4.548, 10.489], [8.297, 9.546, 6.986], [6.078, 1.715, 3.542], [1.864, 0.548, 6.468], [2.3, 9.851, 3.699], [5.547, 4.481, 3.624], [2.026, 7.402, 10.254], [2.66, 2.957, 8.305], [6.837, 6.716, 6.788], [8.98, 0.258, 2.144], [10.534, 9.201, 1.126], [5.04, 10.132, 3.363], [10.595, 9.952, 4.919], [9.509, 7.055, 9.823], [0.41, 5.701, 4.437], [8.141, 7.608, 3.938], [2.7, 7.405, 2.55], [5.309, 6.929, 1.612], [7.995, 6.386, 1.605], [0.584, 0.88, 1.914]], "Zn": [[0.656, 10.825, 7.792], [2.13, 5.459, 9.99], [7.903, 0.16, 8.324], [1.258, 8.901, 2.343], [5.111, 0.802, 10.153], [2.554, 10.748, 10.292], [5.486, 6.75, 8.501]]}}, "structure_relaxed_by_dft": {"cubic_cell_side_angstrom": 10.919, "positions_angstrom": {"Ga": [[9.511, 2.654, 8.043], [7.981, 6.261, 10.679], [2.137, 7.727, 8.013], [1.255, 2.5, 9.414], [6.458, 2.54, 7.299], [6.709, 7.482, 2.617], [3.263, 1.456, 7.275], [9.884, 1.908, 2.393], [4.689, 9.662, 7.938]], "In": [[6.864, 9.333, 10.608], [7.053, 8.49, 5.588], [5.601, 0.391, 5.066], [3.587, 10.762, 2.045], [3.72, 7.832, 0.522], [4.521, 3.902, 9.424], [9.236, 9.311, 3.046], [3.702, 8.459, 4.46], [5.398, 5.585, 5.557], [2.414, 4.66, 6.759], [9.555, 6.119, 2.979], [9.443, 8.398, 8.249], [10.381, 4.108, 0.283], [1.751, 5.635, 2.906], [1.978, 2.441, 1.631], [7.605, 2.654, 0.104], [3.739, 3.191, 4.266], [9.026, 0.277, 5.646], [0.311, 7.845, 5.356], [10.75, 3.664, 4.799], [8.501, 5.454, 6.339], [0.145, 7.607, 0.022], [6.825, 0.153, 2.346], [1.208, 0.554, 4.433], [4.925, 4.892, 1.571], [7.251, 3.357, 3.912], [10.203, 0.069, 0.194]], "O": [[3.977, 8.04, 8.422], [9.753, 7.086, 6.609], [3.469, 0.023, 8.527], [6.703, 0.739, 0.324], [7.147, 1.109, 6.366], [7.806, 2.321, 8.71], [4.581, 5.119, 7.683], [6.145, 10.308, 8.84], [10.768, 7.847, 3.297], [5.138, 2.141, 8.549], [7.585, 10.254, 4.364], [1.63, 5.915, 8.114], [5.541, 7.424, 4.355], [0.16, 3.513, 2.484], [2.886, 1.507, 3.346], [5.721, 3.569, 0.2], [2.274, 7.901, 6.048], [8.791, 4.747, 4.331], [2.313, 9.542, 0.832], [3.918, 5.541, 10.61], [1.775, 3.173, 5.413], [3.083, 4.139, 2.367], [0.625, 8.894, 8.22], [0.127, 5.9, 1.296], [9.706, 2.086, 0.255], [6.709, 7.289, 9.825], [7.359, 9.042, 1.746], [6.78, 3.951, 6.092], [8.83, 9.971, 9.751], [4.464, 1.995, 5.952], [1.622, 3.679, 10.835], [10.151, 1.673, 4.373], [9.64, 3.767, 6.608], [4.834, 9.614, 0.278], [3.437, 5.226, 5.052], [0.888, 0.698, 9.646], [5.048, 9.545, 6.113], [9.875, 0.891, 7.505], [3.43, 1.27, 0.417], [8.281, 2.952, 2.19], [10.727, 3.528, 9.061], [8.47, 4.523, 10.448], [8.272, 9.525, 6.968], [6.014, 1.728, 3.519], [1.864, 0.546, 6.432], [2.299, 9.824, 3.699], [5.542, 4.485, 3.599], [2.007, 7.39, 10.188], [2.641, 2.966, 8.267], [6.801, 6.7, 6.778], [8.946, 0.257, 2.137], [10.481, 9.17, 1.143], [5.033, 10.085, 3.338], [10.56, 9.923, 4.903], [9.485, 7.018, 9.804], [0.443, 5.68, 4.492], [8.145, 7.576, 3.947], [2.737, 7.398, 2.557], [5.306, 6.907, 1.573], [7.974, 6.342, 1.618], [0.594, 0.865, 1.943]], "Zn": [[0.655, 10.791, 7.756], [2.094, 5.436, 9.959], [7.887, 0.177, 8.308], [1.255, 8.879, 2.353], [5.079, 0.784, 10.125], [2.525, 10.69, 10.246], [5.463, 6.705, 8.468]]}}, "run_times": ["melt and quench on the learned potential PET-MAD-S 1.6 (with VASP's single points, to correct its pressure), 6 runs (97 to 104 atoms): 1,664 to 3,717 s each on 16 vCPUs (AMD EPYC, Intel Xeon).", "r²SCAN+rVV10 relaxation in VASP, 6 runs (97 to 104 atoms): 712 to 7,437 s each on 16 vCPUs (AMD EPYC, Intel Xeon).", "r²SCAN response to a field in VASP, 4 runs (97 to 99 atoms): 2,226 to 5,832 s each on 16 vCPUs (AMD EPYC).", "r²SCAN+rVV10 force constants in VASP, 4 runs (97 to 99 atoms): 1,494 to 2,174 s each on 16 vCPUs (AMD EPYC).", "r²SCAN+rVV10 elastic constants in VASP, 6 runs (97 to 104 atoms): 2,269 to 3,269 s each on 16 vCPUs (AMD EPYC, Intel Xeon).", "HSE06 levels in VASP, 4 runs (97 to 99 atoms): 199 to 392 s each on 16 vCPUs (AMD EPYC, Intel Xeon).", "r²SCAN optical spectrum in VASP, 4 runs (97 to 99 atoms): 1,408 to 2,222 s each on 16 vCPUs (AMD EPYC, Intel Xeon)."]}